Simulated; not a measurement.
{"formula": "Be2Si2AsP3", "space_group": "C2", "property": "point defect", "of": {"defect": "Al on Be's site"}, "method": {"name": "HSE06 supercell at one k-point, with the atoms held where r²SCAN left them after a search in PBEsol, and corrected for its size", "program": "VASP 6.6.1, with our DFT code for the band gap and the permittivities, and pydefect 0.10.1 for the correction", "known_error": "Twenty donors' levels were 0.13 eV from measured ones on average, but the eight deeper than 0.1 eV were 0.3 off and the worst 1.2."}, "notes": ["Charges from +1 to −1 were calculated, in a supercell of 48 atoms whose images lie 9.7 Å apart. There, at one mean-value k-point, away from Γ, VASP relaxed eleven defect structures with PBEsol, and then, with r²SCAN, the best at each charge that the defect held. A relaxation stops, often at its first step in the second functional, once it is predicted to gain under 4 meV more in the first or 8 meV in the second, and that gain is counted. One that runs out of steps may have up to 50 meV left. The size correction (after Kumagai and Oba) uses a static permittivity of 9.9 to 10.3 by axis.", "Only the nearest neighbours are listed, so longer bonds may be left out.", "A shallow level's depth isn't the hybrid's own, since the model takes its mass and permittivity from the study in r²SCAN.", "The remaining notes are on the crystal's structure and ground state.", "The gap in r²SCAN is typically 20 to 30% too narrow, by our tests."], "caution": "Some of these results are doubtful; see the notes after them.", "structure": {"cell": {"a": 11.519, "b": 5.168, "c": 5.174, "beta": 116.53}, "sites": [["Be", "4c", 0.128, 0, 0.8702], ["Si", "4c", 0.1268, 0.4867, 0.3824], ["As", "2a", 0, 0.761, 0], ["P", "2b", 0, 0.2283, 0.5], ["P", "4c", 0.25, 0.2424, 0.2379]], "relaxed_in": "r²SCAN", "starting_structure": "a calculated one from the Open Quantum Materials Database"}, "values": {"host_band_gap_eV": 1.68, "stable_charges": [1, 0], "transition_levels": [{"charges": "+1/0", "above_valence_band_eV": 1.63, "below_conduction_band_eV": 0.05, "kind": "shallow donor"}]}, "ground_state": {"method": "r²SCAN", "program": "our DFT code", "energy_above_hull_meV_per_atom": 4, "magnetic_order": "none"}, "notes_on_the_results": {"notes": ["VASP then ran HSE06 on two of the defect's structures and on the perfect cell, with the atoms held. Those are the states that were stable in r²SCAN or might become so, and the hybrid hasn't tested any other charge. The valence-band top is the perfect cell's highest level, moved by r²SCAN's step from its k-point to the true top, and the gap of 1.7 eV is HSE06's by our DFT code.", "As the Fermi level rises through the gap, the defect's charge goes from +1 to 0. (+1/0) is shallow: no deeper state of its electron was found, and a hydrogen-like model with a calculated band mass of 0.37 free-electron masses binds it by roughly 0.05 eV. No negative state was found to be stable in the gap.", "Counting from the valence-band top, the study from r²SCAN's energies, in the same gap, has (+1/0) shallow, about 0.05 eV from the conduction-band bottom by a hydrogen-like model.", "At a charge of +1, it has 3 P at 2.32 Å and 1 As at 2.38 Å, where Be had 3 P at 2.18 Å and 1 As at 2.24 Å.", "In HSE06 some of the charge is in a band at a charge of 0, so that state is left out.", "At a charge of −1 the extra electrons spread widely from each of the search's usual starting structures that settled in PBEsol, whose conduction band lies too low. So four distorted starting structures were relaxed again at a k-point where that band lies 0.73 eV higher. The lowest structure that kept those electrons localised was relaxed in r²SCAN at the usual k-point, and kept them there too.", "These further numbers aren't settled. A state at a charge of 0 isn't counted, since some of the charge is in a band. If it is counted, then by HSE06's own states, at +1 and 0, (+1/0) lies 0.23 eV inside the conduction band. The energy of so spread an electron depends on the cell. At its one k-point, the perfect crystal's lowest empty level lies 0.68 eV above the conduction-band bottom, and the electron gains up to 0.16 eV by exchange with itself."]}, "run_times": {"this_property": ["Our DFT code, r²SCAN single point (8 atoms, 75 k-points): 9 s on 4 vCPUs (AMD EPYC).", "Our DFT code, HSE06 single point with band energies (8 atoms, 128 k-points, bands at 1 k-point): 62 s on 16 vCPUs (AMD EPYC).", "Our DFT code, r²SCAN single point with band energies (8 atoms, 128 k-points, bands at 4 k-points): 11 s on 4 vCPUs (AMD EPYC).", "Our DFT code, r²SCAN DFPT Γ-point phonons, permittivity and Born charges with their ground state (8 atoms, 144 k-points, 9×9×9 k-mesh for the density and further k-points of its own for the field's response): 47 s on 16 vCPUs (AMD EPYC).", "pydefect, finite-size charge corrections, 12 runs: 2 to 3 s each on 4 vCPUs (AMD EPYC), summing to 27 s.", "Its runs, timed or not, include those on the perfect crystal, and the semilocal search for the defect's structures."]}}